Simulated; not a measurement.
{"formula": "ErCl3", "space_group": "C2/m", "property": "relaxed structure and ground state", "method": {"name": "revPBE", "program": "our DFT code", "in_general": "The crystal is relaxed with density functional theory in our DFT code, a plane-wave PAW code, using revPBE, a GGA functional, with spin. DFT starts from a learned potential's guess (PET-MAD or PET-OMat) where that lies near the starting structure, and from the starting structure too where the guess goes far. A few collinear magnetic orders are tried wherever a moment survives, and the relaxation keeps the starting symmetry unless such an order lowers it. All this is at 0 K, for perfectly ordered crystals, without zero-point energy, spin–orbit coupling, a Hubbard U or long-range dispersion forces.", "caveats": ["Holding 4f in the core can leave false steps in formation energy against La and Lu, which keep it in the valence. We haven't measured them in revPBE. A frozen 4f shell overstates the lanthanides' contraction. In our r²SCAN tests against measured cells, insulators' volumes were typically 2% too large with Pr or Nd and 1 to 2% too small with Dy to Tm, against 0.5% too large with Y, La or Lu.", "Our PAW files hold the 4f electrons of Er in the core, as those of a trivalent ion, so its 4f moments and levels are left out unless a method treats that shell by name."]}, "notes": ["Er is calculated as trivalent, with its 4f electrons held in the core, so their moment and levels are left out. Its PAW file is pslibrary's, regenerated by Quantum ESPRESSO 7.5's atomic code with an added f projector that was set by agreement with VASP.", "Holding 4f in the core can leave false steps in formation energy against La and Lu, which keep it in the valence. We haven't measured them in revPBE. A frozen 4f shell overstates the lanthanides' contraction. In our r²SCAN tests against measured cells, insulators' volumes were typically 2% too large with Pr or Nd and 1 to 2% too small with Dy to Tm, against 0.5% too large with Y, La or Lu."], "caution": "Some of these results are doubtful; see the notes after them.", "structure": {"cell": {"a": 7.007, "b": 12.139, "c": 8.77, "beta": 105.49}, "sites": [["Er", "4g", 0, 0.1667, 0], ["Cl", "4i", 0.1797, 0, 0.1772], ["Cl", "8j", 0.2509, 0.1897, 0.8225]], "relaxed_in": "revPBE", "starting_structure": "a measured one from the Crystallography Open Database", "before_relaxation": {"space_group": "C2/m", "cell": {"a": 6.804, "b": 11.746, "c": 6.319, "beta": 110.85}, "sites": [["Er", "4g", 0, 0.1662, 0], ["Cl", "4i", 0.2199, 0, 0.2475], ["Cl", "8j", 0.2411, 0.1776, 0.7537]]}}, "values": {"volume_Å3_per_atom": 44.93, "density_g_per_cm3": 2.53, "formation_energy_eV_per_atom": -2.285, "band_gap_eV": 5.42, "least_direct_gap_eV": 5.45, "magnetic_order_without_4f_moments": "none"}, "measured": ["Measured at an unlisted temperature: a = 6.804 Å, b = 11.746 Å, c = 6.319 Å and β = 110.85° (European Physical Journal B, 2000; COD 6000034). The relaxed volume is 52.3% larger. In the measured cell, the relaxed fractional coordinates put the farthest atom 0.44 Å from its measured place."], "notes_on_the_results": {"notes": ["Relaxed ErCl₃: space group C2/m, 8 atoms in the primitive cell, 44.93 Å³ per atom, 2.53 g/cm³", "Neighbours: Er has 6 Cl at 2.66 Å [ErCl₆ octahedron, angles 81 to 98°]. Cl1 has 2 Er at 2.66 Å (99° apart). Cl2 has 2 Er at 2.66 Å (99° apart).", "The strongest bonds, judged by their lengths, form layers, and the shortest contact between those is Cl–Cl at 5.81 Å.", "DFT ends in this structure both from the starting structure and from a learned potential's guess.", "Formation energy: −2.285 eV per atom, from hcp Er (space group P6_3/mmc) and Cl₂ molecules.", "Magnetism: no moments survive from a start with parallel spins. Er's 4f moment is left out, since its 4f electrons are held in the core.", "Band gap (revPBE): 5.42 eV, indirect, from the zone-boundary point k = (0.5, 0.5, −0.5) to a point near k = (0.28, 0.8, 0.19). The least direct gap is 5.45 eV, at the zone-boundary point k = (0, 1, 0). Here k is in the reciprocal axes of the conventional cell."], "on_the_method": {"caveats": ["Its layers, chains or molecules are all but unbound in this functional, so its volume probably depends on where the relaxation stopped."]}}, "run_times": {"this_calculation": ["Our DFT code, revPBE single point, 2 runs (8 atoms, spin-polarised): 5 s (32 k-points) and 5 s (36 k-points) on 4 vCPUs (AMD EPYC).", "Our DFT code, revPBE relaxation, unconverged (8 atoms, 32 k-points, 30 steps): 67 s on 4 vCPUs (AMD EPYC).", "Our DFT code, revPBE relaxation, unconverged (8 atoms, 108 k-points, 30 steps): 1.8 min on 16 vCPUs (Intel Xeon).", "Our DFT code, revPBE relaxation, 4 runs (8 atoms): from 4 s (30 k-points, 2 steps) to 15 s (30 k-points, 6 steps) on 4 vCPUs, summing to 36 s.", "Our DFT code, revPBE relaxation (8 atoms, 108 k-points, 2 steps): 5 s on 16 vCPUs (AMD EPYC).", "Our DFT code, revPBE single point with band energies, 3 runs (8 atoms, 30 k-points): from 5 s (bands at 34 k-points) to 9 s (bands at 78 k-points) on 4 vCPUs (AMD EPYC), summing to 22 s.", "Together these used 39 vCPU-minutes."]}}